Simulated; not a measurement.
{"material": "amorphous Zn₅₇Si₂₂Sn₂₁ oxide", "family": "amorphous oxide semiconductors", "design": {"base": "Zn", "second": "Sn", "second_percent": 21, "third": "Si", "third_percent": 22, "fourth": null, "fourth_percent": 0}, "nominal_atomic_percent": {"O": 58.85, "Si": 9.05, "Sn": 8.64, "Zn": 23.46}, "method": "One cell of this glass, which learned potentials quenched from the melt and DFT then relaxed. One cell's values scatter about the glass's. Springs kept the hot anions from pairing. So fast a quench leaves more disorder than a real glass has, and the composition may really crystallise or unmix. VASP then calculated the cells in r²SCAN+rVV10 at one k-point, without spin. A cell counts as relaxed if no force is over 0.15 eV/Å. A learned potential proposes how the ions follow a strain or a field, and directions in which it slides are pinned. That can leave one cell's modulus a fifth too high. The moduli are Voigt's averages, an upper bound. Neighbours are counted within 1.32 times the cation's usual distance to its three nearest anions, and their means are over the cations. The mean bond length averages each kind of bond's median. The formation energy is from the elements' crystals and molecules, whose runs had their own cutoff and k-meshes, with no correction. The electrons' responses are plain r²SCAN's. ε∞ is from our DFT code, by perturbation theory on a 3×3×3 mesh, with the cells as VASP had relaxed them. The ions' part of κ is VASP's, with Born charges from a finite field at one k-point. The spectrum is VASP's, of independent electrons on a 3×3×3 mesh, with the empty bands raised by HSE06's shift. Tauc's line is fitted where α is 30,000 to 200,000 per cm, and no gap is given where it ends well below the cells' lowest transitions. The index is at 633 nm, from our DFT code's ε∞, with that spectrum's dispersion.", "check_against_measurements": {"summary": "Against measurements on dense films and bulk glasses of oxides and oxynitrides, this method's mean error, and its root-mean-square error in a change, were: density 1% low and 5% (45 cases); Young's modulus 18% low and 21% (29 cases); index 1% high and 3% (34 cases); dielectric constant κ 3% low and 37% (76 cases); Tauc gap 13% low and 23% (31 cases, and 1 with no value). Over amorphous materials of all sorts, they were 1% high and 2% for 50 bond lengths, and 1% high and 13% for 53 coordination numbers. No formation energy or thermal conductivity was compared. Those cases had ε∞ from VASP's finite field at one k-point, so the index and κ with our DFT code's ε∞ haven't been compared with measurements.", "properties": {"density": {"bar": "met", "least_change_taken_as_resolved": "12%"}, "Young's modulus": {"bar": "missed, with an error in a change of 21% (23% among films), against a bar of 11% and 64% for predicting no change", "least_change_taken_as_resolved": "26%"}, "refractive index": {"bar": "missed, with an error in a change of 4.1% among films, against a bar of 3.5% and 19% for predicting no change", "least_change_taken_as_resolved": "7%"}, "dielectric constant κ": {"bar": "missed, with an error in a change of 37% (45% among films), against a bar of 15% and 90% for predicting no change", "least_change_taken_as_resolved": "57%"}, "mean bond length": {"bar": "missed, with an error in a change of 2.7% among films, against a bar of 2% and 22% for predicting no change", "least_change_taken_as_resolved": "4%"}, "mean coordination number": {"bar": "missed, with an error in a change of 13% (15% among films), against a bar of 10% and 69% for predicting no change", "least_change_taken_as_resolved": "17%"}}}, "atoms_in_the_cell": {"O": 57, "Si": 9, "Sn": 8, "Zn": 23}, "density_g_per_cm3": 5.124, "youngs_modulus_gpa": 90.29, "mean_coordination": 4.625, "mean_bond_length_angstrom": 1.948, "formation_energy_ev_per_atom": -1.998, "static_dielectric_constant": 11.443, "refractive_index": 1.921, "bulk_modulus_gpa": 91.566, "shear_modulus_gpa": 33.8, "electronic_dielectric_constant": 3.575, "hse06_gap_between_levels_at_gamma_ev": 2.832, "failures": [], "structure_from_the_learned_potential": {"cubic_cell_side_angstrom": 10.577, "positions_angstrom": {"O": [[5.333, 3.286, 2.48], [8.437, 8.345, 6.475], [8.821, 0.742, 6.71], [6.443, 5.013, 0.05], [1.902, 10.404, 3.539], [2.287, 8.115, 2.025], [0.306, 1.412, 5.112], [8.816, 0.372, 4.062], [7.393, 10.341, 0.925], [4.145, 1.724, 8.549], [7.881, 2.695, 10.086], [5.513, 7.348, 5.404], [1.777, 1.691, 9.674], [3.053, 3.708, 7.036], [10.046, 9.44, 1.719], [2.057, 3.354, 4.06], [0.529, 4.412, 5.652], [3.102, 2.093, 1.303], [4.991, 9.81, 9.889], [2.078, 6.084, 4.22], [0.157, 7.076, 0.111], [2.87, 8.472, 6.451], [5.365, 4.238, 8.032], [8.026, 2.601, 2.117], [0.507, 2.091, 1.589], [10.369, 4.11, 10.538], [6.877, 8.127, 3.132], [9.026, 8.735, 9.459], [3.022, 1.109, 5.874], [1.108, 10.472, 7.735], [3.875, 8.762, 3.933], [10.417, 4.85, 3.147], [0.065, 6.916, 6.687], [8.846, 6.212, 8.981], [6.503, 2.03, 7.017], [9.828, 1.016, 9.386], [8.502, 2.878, 5.092], [4.603, 6.93, 0.503], [7.135, 5.156, 3.191], [5.5, 1.424, 0.343], [0.204, 9.166, 5.227], [5.462, 4.103, 5.007], [5.944, 7.2, 8.413], [3.458, 4.076, 9.691], [7.822, 5.612, 6.134], [8.484, 3.768, 7.731], [2.315, 9.616, 10.135], [2.007, 4.964, 1.447], [5.89, 0.474, 3.701], [3.332, 6.886, 8.586], [7.149, 0.202, 8.925], [0.464, 2.485, 7.616], [3.873, 10.303, 1.783], [9.28, 7.316, 4.257], [4.692, 5.819, 3.06], [5.691, 9.824, 6.411], [8.298, 7.024, 0.934]], "Si": [[5.608, 4.529, 3.451], [9.199, 7.311, 10.147], [1.149, 4.788, 4.144], [9.811, 7.918, 5.669], [2.976, 9.381, 2.741], [3.963, 3.337, 8.302], [0.67, 1.196, 8.561], [9.223, 1.411, 5.261], [6.306, 0.103, 10.339]], "Sn": [[5.768, 9.198, 4.425], [8.18, 1.85, 8.312], [1.673, 2.733, 6.026], [3.489, 0.676, 10.409], [1.84, 10.08, 5.925], [4.938, 5.75, 9.434], [6.856, 3.861, 6.381], [1.708, 3.334, 0.383]], "Zn": [[7.523, 9.828, 7.218], [9.705, 5.051, 6.793], [8.714, 3.9, 3.375], [6.425, 6.532, 1.474], [7.631, 6.95, 7.63], [8.362, 4.537, 9.704], [0.142, 5.559, 1.325], [10.491, 10.171, 3.43], [4.725, 8.048, 7.151], [9.179, 10.186, 0.082], [7.506, 0.833, 2.674], [1.009, 8.731, 0.654], [9.432, 2.507, 0.789], [8.745, 8.159, 2.495], [1.824, 7.112, 7.428], [6.461, 3.183, 0.853], [3.694, 8.291, 9.997], [4.728, 1.458, 2.453], [7.326, 6.662, 4.533], [3.235, 6.315, 1.831], [1.809, 1.791, 2.915], [3.793, 6.775, 4.621], [4.85, 0.985, 6.811]]}}, "structure_relaxed_by_dft": {"cubic_cell_side_angstrom": 10.545, "positions_angstrom": {"O": [[5.286, 3.286, 2.469], [8.403, 8.31, 6.423], [8.811, 0.731, 6.695], [6.432, 4.996, 0.049], [1.904, 10.382, 3.532], [2.275, 8.093, 2.025], [0.298, 1.425, 5.061], [8.767, 0.352, 4.055], [7.361, 10.289, 0.932], [4.139, 1.713, 8.513], [7.851, 2.664, 10.066], [5.512, 7.32, 5.394], [1.786, 1.703, 9.623], [3.039, 3.699, 7.008], [10.015, 9.426, 1.71], [2.057, 3.365, 4.041], [0.519, 4.406, 5.633], [3.088, 2.092, 1.302], [4.967, 9.772, 9.835], [2.051, 6.099, 4.2], [0.18, 7.068, 0.07], [2.876, 8.41, 6.444], [5.354, 4.234, 8.0], [7.987, 2.598, 2.124], [0.5, 2.043, 1.564], [10.336, 4.104, 10.5], [6.864, 8.105, 3.105], [8.971, 8.707, 9.397], [3.027, 1.103, 5.833], [1.137, 10.432, 7.693], [3.866, 8.753, 3.943], [10.372, 4.837, 3.122], [0.07, 6.898, 6.678], [8.838, 6.175, 8.926], [6.489, 2.015, 7.0], [9.812, 0.995, 9.352], [8.456, 2.867, 5.081], [4.599, 6.915, 0.525], [7.102, 5.15, 3.167], [5.479, 1.416, 0.336], [0.214, 9.142, 5.204], [5.439, 4.093, 5.0], [5.928, 7.171, 8.405], [3.454, 4.061, 9.665], [7.802, 5.588, 6.107], [8.458, 3.757, 7.722], [2.298, 9.61, 10.109], [1.995, 4.951, 1.45], [5.862, 0.481, 3.715], [3.3, 6.847, 8.605], [7.135, 0.195, 8.901], [0.449, 2.469, 7.575], [3.88, 10.267, 1.774], [9.273, 7.281, 4.226], [4.663, 5.822, 3.075], [5.684, 9.785, 6.404], [8.299, 6.984, 0.915]], "Si": [[5.574, 4.525, 3.444], [9.183, 7.284, 10.082], [1.134, 4.791, 4.125], [9.795, 7.89, 5.641], [2.974, 9.358, 2.737], [3.957, 3.325, 8.271], [0.679, 1.181, 8.524], [9.186, 1.403, 5.241], [6.282, 0.088, 10.304]], "Sn": [[5.767, 9.167, 4.421], [8.17, 1.841, 8.288], [1.663, 2.724, 5.994], [3.485, 0.686, 10.376], [1.871, 10.024, 5.887], [4.913, 5.731, 9.423], [6.833, 3.845, 6.367], [1.698, 3.324, 0.381]], "Zn": [[7.521, 9.779, 7.221], [9.677, 5.041, 6.796], [8.674, 3.899, 3.379], [6.411, 6.54, 1.48], [7.601, 6.923, 7.594], [8.307, 4.523, 9.685], [0.134, 5.568, 1.309], [10.459, 10.156, 3.419], [4.728, 8.028, 7.142], [9.142, 10.155, 0.07], [7.473, 0.827, 2.661], [1.002, 8.721, 0.654], [9.393, 2.505, 0.801], [8.74, 8.125, 2.477], [1.811, 7.079, 7.445], [6.425, 3.17, 0.853], [3.67, 8.269, 9.994], [4.7, 1.456, 2.471], [7.313, 6.642, 4.514], [3.216, 6.302, 1.853], [1.789, 1.793, 2.914], [3.764, 6.773, 4.638], [4.843, 0.971, 6.779]]}}, "run_times": ["r²SCAN response to a field in our DFT code, 4 runs (97 to 102 atoms): 23 to 32 s each on one H100."]}